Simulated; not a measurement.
{"formula": "Nb4Mo3Ir", "space_group": "Pmmm", "property": "relaxed structure and formation energy", "method": {"name": "r²SCAN", "program": "dft", "known_error": "On alloys and other crystals with few anions or none in our tests, it missed measured formation enthalpies by 0.05 eV per atom and volumes by 1.5% on average. Its competing phases and elements may have used any of our builds. Put on one zero, their energies agreed within 0.13 meV per atom in nine of ten, but about one magnetic run in fifty ended in another state."}, "notes": ["A learned potential took the relaxation's first steps, and DFT finished it. No distortion of lower symmetry was looked for, except any that an order of spins or orbitals brings, so the crystal may be unstable against one.", "The values with spin–orbit coupling rest on a further run, with no atom moved. All the others leave it out.", "The hull is built from a list of measured and predicted phases of these elements, in the same method. Most of those were relaxed by a learned potential and then loosely by DFT, which in a few left the potential's cell as it was.", "In our tests the cohesive energies of 22 transition metals missed by 0.4 eV per atom on average, and a compound carries its elements' errors in proportion.", "The states at the Fermi level are averaged over about 0.1 eV.", "A label such as Nb1 counts that element's sites, in the structure's order.", "The formation energy is relative to bcc Nb, bcc Mo and fcc Ir.", "Our list of phases has no other structure of this formula, so none was compared."], "structure": {"cell": {"a": 3.225, "b": 4.538, "c": 9.042}, "sites": [["Nb", "1a", 0, 0, 0], ["Nb", "1c", 0, 0, 0.5], ["Nb", "2r", 0, 0.5, 0.2482], ["Mo", "1f", 0.5, 0.5, 0], ["Mo", "2s", 0.5, 0, 0.2555], ["Ir", "1h", 0.5, 0.5, 0.5]], "relaxed_in": "r²SCAN", "before_relaxation": {"source": "a calculated one from the Alexandria database", "space_group": "Pmmm", "cell": {"a": 3.245, "b": 4.561, "c": 9.07}, "sites": [["Nb", "1a", 0, 0, 0], ["Nb", "1c", 0, 0, 0.5], ["Nb", "2r", 0, 0.5, 0.2484], ["Mo", "1f", 0.5, 0.5, 0], ["Mo", "2s", 0.5, 0, 0.255], ["Ir", "1h", 0.5, 0.5, 0.5]]}}, "values": {"formation_energy_eV_per_atom": -0.266, "energy_above_hull_meV_per_atom": 22, "cohesive_energy_eV_per_atom": 6.48, "band_gap_eV": 0.0, "states_at_fermi_level_per_eV_per_atom": 0.66, "unenhanced_sommerfeld_coefficient_mJ_per_K2_per_mol_of_atoms": 1.55, "density_g_per_cm3": 10.69, "volume_Å3_per_atom": 16.54, "magnetic_order": "none", "formation_energy_with_spin_orbit_eV_per_atom": -0.269, "band_gap_with_spin_orbit_eV": 0.0, "states_at_fermi_level_with_spin_orbit_per_eV_per_atom": 0.64, "dimensions_of_bonding": 3, "is_polar": false, "nearest_neighbours_Å": {"Nb–Mo": 2.74, "Nb–Ir": 2.78}, "neighbours": {"Nb1": "8 Mo (4 at 2.78 and 4 at 2.82 Å) and 6 Nb (4 at 3.19 and 2 at 3.22 Å)", "Nb2": "4 Mo at 2.74 Å, 4 Ir at 2.78 Å and 6 Nb (4 at 3.21 and 2 at 3.22 Å)", "Nb3": "6 Mo (2 at 2.76 and 4 at 2.78 Å), 2 Ir at 2.79 Å and 6 Nb (2 at 3.19, 2 at 3.21 and 2 at 3.22 Å)", "Mo1": "8 Nb (4 at 2.76 and 4 at 2.78 Å) and 6 Mo (2 at 3.22 and 4 at 3.24 Å)", "Mo2": "8 Nb (2 at 2.74, 4 at 2.78 and 2 at 2.82 Å), 2 Ir at 3.17 Å and 4 Mo (2 at 3.22 and 2 at 3.24 Å)", "Ir": "8 Nb (4 at 2.78 and 4 at 2.79 Å), 4 Mo at 3.17 Å and 2 Ir at 3.22 Å"}, "lowest_mixture_of_other_formulas": [{"formula": "Nb3Ir", "space_group": "Pm-3n", "share_of_atoms": 0.5, "formation_energy_eV_per_atom": -0.487, "structure_is_from": "the Materials Project"}, {"formula": "NbMo3", "space_group": "Fm-3m", "share_of_atoms": 0.5, "formation_energy_eV_per_atom": -0.089, "structure_is_from": "OQMD"}], "energy_above_that_mixture_meV_per_atom": 22}, "notes_on_the_results": {"notes": ["No lower state came from starting with parallel or opposed spins."]}, "run_times": {"relaxation_and_ground_state": ["The learned potential PET-MAD, first guess at the structure, which DFT may not use (8 atoms): 10 s on 4 vCPUs (AMD EPYC).", "r²SCAN single point, 9 runs (8 atoms): from 9 s (240 k-points, light settings) to 20 s (240 k-points, spin-polarised, light settings) on 4 vCPUs (AMD EPYC), summing to 2.1 min.", "r²SCAN single point, 5 runs (16 atoms, spin-polarised, light settings): from 10 s (144 k-points) to 15 s (112 k-points) on 16 vCPUs (AMD EPYC), summing to 60 s.", "r²SCAN relaxation, 2 runs (8 atoms): 9 s (288 k-points, 6 steps) and 12 s (640 k-points, 4 steps) on 16 vCPUs (AMD EPYC).", "r²SCAN single point with band energies (8 atoms, 324 k-points, bands at 294 k-points): 10 s on 16 vCPUs (AMD EPYC).", "r²SCAN single point with density of states (8 atoms, 180 k-points, 1,440-point k-mesh for the density of states): 11 s on 16 vCPUs (AMD EPYC).", "r²SCAN+SOC single point with density of states (8 atoms, 180 k-points, 1,440-point k-mesh for the density of states): 27 s on 16 vCPUs (AMD EPYC).", "Together these used 43 vCPU-minutes."]}}